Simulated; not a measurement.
{"formula": "TlPbRhF6", "space_group": "P-31c", "property": "refractive index and optical absorption", "method": {"name": "r²SCAN by independent particles, moved to HSE06's gap, without excitons, local fields, phonons or spin–orbit coupling", "program": "dft", "known_error": "In our tests on 54 crystals with direct gaps over 1.2 eV, it missed the refractive index measured below the gap by 3% on average, while Abbe numbers were about a quarter too high, and absorption near the edge was often only half the measured."}, "notes": ["If p, d or f levels of Tl and Pb form a band edge, spin–orbit coupling mixes them, which can brighten a weak or forbidden transition, though not one that parity forbids.", "If this gap lies between the filled and the empty d levels of Rh, excitations within that shell can absorb light far below it.", "The onsets share the error of HSE06's gap. In our tests on 13 compounds of Ru, Rh or Os without moments, to which it gave under 2.3 eV, HSE06's gap was always wider than the measured one, by 0.35 eV on average.", "In our tests on five halides of Tl or Pb, HSE06's gap with the coupling was 0.4 to 1.0 eV narrower than the measured one.", "The remaining notes are on the crystal's structure and ground state.", "In our tests on compounds of Rh, Ir, Pd, Pt or Au with oxygen or a halogen, the gap in r²SCAN was typically 30 to 50% narrower than HSE06's, which may itself be too wide.", "With spin–orbit coupling a gap in r²SCAN is usually too narrow, so it needn't be nearer the real one than the gap without."], "caution": "Some of these results are doubtful; see the notes after them.", "values": {"refractive_index_at_long_wavelengths": 1.71, "electronic_permittivity": 2.94, "refractive_index_at_589_nm": 1.75, "refractive_index_at_589_nm_by_polarisation": {"across c": 1.76, "along c": 1.72}, "birefringence_at_long_wavelengths": 0.038, "birefringence_at_589_nm": 0.039, "abbe_number": 29, "onset_of_direct_absorption_at_1_per_μm_eV": 3.9, "onset_above_band_gap_eV": 0.02, "onset_of_direct_absorption_at_10_per_μm_eV": 4.15, "direct_absorption_at_589_nm_per_μm": 0, "efficiency_of_an_ideal_solar_cell_0.5_μm_thick_by_direct_absorption_percent": 0.1}, "structure": {"cell": {"a": 6.082, "c": 10.639}, "sites": [["Tl", "2b", 0, 0, 0], ["Pb", "2c", "1/3", "2/3", 0.25], ["Rh", "2d", "2/3", "1/3", 0.25], ["F", "12i", 0.0584, 0.3987, 0.6455]], "relaxed_in": "r²SCAN", "starting_structure": "a calculated one from the Alexandria database"}, "ground_state": {"method": "r²SCAN", "program": "dft", "energy_above_hull_meV_per_atom": 59, "magnetic_order": "none"}, "notes_on_the_results": {"notes": ["Every transition is moved up by 1.60 eV, which makes the least direct gap 3.89 eV, as in HSE06. That is also its band gap, to within 0.02 eV.", "The transition across r²SCAN's least direct gap, at M, is weak: its Kane energy 2|p|²/m is 0.10 eV, as a mean over polarisations (0.00 across c and 0.30 along c). No transition at that point up to 3.0 eV higher has a mean Kane energy of 1 eV.", "The polarisations' onsets lie close together: their spread, from where one reaches 1 per μm to where all do, is 0.06 eV.", "Up to 11 eV, the mean ε₂, smoothed by 0.1 eV, has peaks of 0.76 at 4.2 eV, 2.7 at 5.9 eV, 4.7 at 8.0 eV and 6.3 at 8.9 eV.", "Spin–orbit coupling, which is left out, narrows the least direct gap by 0.12 eV, and may move the onsets by as much."]}, "run_times": {"this_property": ["HSE06 single point with band energies (18 atoms, 48 k-points, bands at 3 k-points): 46 s on 16 vCPUs (Intel Xeon).", "r²SCAN single point with independent-particle optics (18 atoms, 75 k-points, 163 bands, k·p interpolation between the k-points): 92 s on 4 vCPUs (Intel Xeon).", "r²SCAN single point with independent-particle optics (18 atoms, 75 k-points, 1 k-point for the optics, 39 empty bands): 23 s on 4 vCPUs (Intel Xeon).", "Together these used 20 vCPU-minutes."]}}